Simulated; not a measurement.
{"formula": "Na2NiTeO6", "space_group": "P-31c", "property": "magnetic ground state among collinear orders", "method": {"name": "r²SCAN+U (U = 2.4 eV on Ni)", "program": "dft", "known_error": "On oxides and halides with a U in our tests, it told rightly whether a magnet has a net moment or is an antiferromagnet in 158 of 184, missed measured ordered moments by 0.3 μB on average, and gave an order to 10 of 11 that really have none. Its competing phases and elements may have used any of our builds. Put on one zero, their energies agreed within 0.13 meV per atom in nine of ten, but about one magnetic run in fifty ended in another state."}, "notes": ["The values leave out spin–orbit coupling.", "In a compound of low-spin Fe, Co or Ni without moments, the gap in r²SCAN+U can be too wide as well as too narrow."], "values": {"magnetic_order": "none", "kind_of_order_is_decided_in_this_method": true, "net_moment_μB_per_formula_unit": 0.0}, "structure": {"cell": {"a": 5.051, "c": 10.466}, "sites": [["Na", "4f", "1/3", "2/3", 0.5324], ["Ni", "2c", "1/3", "2/3", 0.25], ["Te", "2a", 0, 0, 0.25], ["O", "12i", 0.051, 0.3422, 0.1479]], "relaxed_in": "r²SCAN+U (U = 2.4 eV on Ni)", "starting_structure": "a calculated one from the Open Quantum Materials Database"}, "ground_state": {"method": "r²SCAN+U", "program": "dft", "energy_above_hull_meV_per_atom": 10}, "notes_on_the_results": {"notes": ["No moments survive from a start with parallel spins."]}}